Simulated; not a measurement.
{"formula": "MgCdSnF6", "space_group": "P312", "property": "spin–orbit splittings at the band edges", "method": {"name": "r²SCAN with spin–orbit coupling", "program": "dft", "known_error": "In our tests on 11 semiconductors with no atom heavier than tellurium, r²SCAN's split-off energies were typically 5% under the measured ones (in Carrier and Wei, arXiv:cond-mat/0403409), while its gaps are usually too narrow, and its spin splittings have had only one test against measurement (Sakano et al., arXiv:1205.3005)."}, "notes": ["The bands, and so the gap, were made self-consistent with spin–orbit coupling, with no atom moved.", "Coordinates of k are in the reciprocal axes of the conventional cell.", "The remaining notes are on the crystal's structure and ground state.", "The gap of a halide in r²SCAN is typically 25 to 35% too narrow, by our tests."], "values": {"r²SCAN_gap_without_the_coupling_eV": 3.53, "r²SCAN_gap_with_the_coupling_eV": 3.51, "valence_top_at": "near k = (0.33, 0.33, 0.21)", "conduction_bottom_at": "A", "valence_spin_splitting_meV": 1, "conduction_spin_splitting_meV": 0, "conduction_spin_splitting_coefficient_α_eV_Å": 0.06}, "structure": {"cell": {"a": 5.576, "c": 4.958}, "sites": [["Mg", "1a", 0, 0, 0], ["Cd", "1c", "1/3", "2/3", 0], ["Sn", "1f", "2/3", "1/3", 0.5], ["F", "6l", 0.0061, 0.3023, 0.7779]], "relaxed_in": "r²SCAN", "starting_structure": "a calculated one from the Alexandria database"}, "ground_state": {"method": "r²SCAN", "program": "dft", "energy_above_hull_meV_per_atom": 91, "magnetic_order": "none"}, "notes_on_the_results": {"notes": ["Without the coupling, neither edge is a threefold level that lies clear of the other bands, so no split-off energy is given.", "Spins at the valence edge: the band's two branches lie 1.4 meV apart. The edge is a valley away from the k-points at which time reversal makes them meet, so it has no linear coefficient.", "Spins at the conduction edge: the band's two branches lie within 1 meV of each other. Near A they part by 2αk, with a linear coefficient α of 0.06 eV Å across [0 0 1] and next to nothing along it. The spins point towards the point or away from it, in a radial pattern, one way where k lies along [0 0 1] and the other way where it lies across that. Their component along any one axis makes up at most 49% of their squared length, with each direction of k weighted by its splitting squared. Rashba's pattern makes up 0% of the spins' squared length, with the same weights."]}, "run_times": {"this_property": ["r²SCAN+SOC single point with band energies (9 atoms, 80 k-points, with a search for the band edges over many further k-points): 23 s on 16 vCPUs (Intel Xeon)."]}}